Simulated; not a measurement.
{"formula": "V4Fe5Zn", "space_group": "P4/mmm", "property": "altermagnetism and spin splitting", "method": {"name": "r²SCAN", "program": "dft", "known_error": "Its classing of a given order agreed with a second analysis for all 137 antiferromagnets in our tests, so it is as sure as the calculated order and structure."}, "notes": ["The remaining notes are on the crystal's structure and ground state.", "r²SCAN puts the magnetic metals Cr, Fe and Co too low in energy beside many of their compounds, so one that has been made can seem unstable, most of all where that element is among its competing phases.", "r²SCAN can give a metal moments that are too large, or that the real one lacks, and can choose the wrong order."], "structure": {"cell": {"a": 2.952, "c": 14.406}, "sites": [["V", "2g", 0, 0, 0.1024], ["V", "2g", 0, 0, 0.307], ["Fe", "1c", 0.5, 0.5, 0], ["Fe", "2h", 0.5, 0.5, 0.2021], ["Fe", "2h", 0.5, 0.5, 0.3974], ["Zn", "1b", 0, 0, 0.5]], "relaxed_in": "r²SCAN", "starting_structure": "a calculated one from the Open Quantum Materials Database"}, "values": {"is_altermagnet": false, "largest_spin_moment_within_a_sphere_μB": 2.53}, "ground_state": {"method": "r²SCAN", "program": "dft", "energy_above_hull_meV_per_atom": 89, "magnetic_order": "antiferromagnetic"}, "notes_on_the_results": {"notes": ["In the calculated order, spins are opposed in all of the Fe3–V2 pairs at 2.46 Å and in all of the Fe2–V1 pairs at 2.53 Å. An element's sites are numbered as they come in the structure. The real crystal's pattern can be another.", "It isn't an altermagnet, since a translation takes one spin's atoms to the other's, which makes the two spins' bands the same at every k-point. None of the orders that were searched is one."]}}